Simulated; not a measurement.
{"formula": "Y2MgRu2", "space_group": "Immm", "property": "Bader charges", "method": {"name": "r²SCAN, with Bader's analysis of the density", "program": "our DFT code", "known_error": "In our tests on over 100 crystals, our DFT code's and VASP's mean charges of an element differed by 0.01 e in the median, and by about 0.3 e at most, in perchlorates, where our DFT code's match a calculation with all the electrons."}, "notes": ["A Bader charge is not an oxidation state: in a salt it's usually smaller, and in an alloy it also counts how the atoms share the space.", "Our own script averages the atoms' charges, and gives any maximum of the density on a bond between two like atoms of a non-metal or metalloid to those atoms.", "Electrons between the atoms, as in an electride, count as an atom's unless the density has a maximum there."], "caution": "The crystal's structure or ground state is in some doubt; see the notes after the results.", "values": {"mean_charges_e": {"Y": 1.52, "Mg": 1.39, "Ru": -2.22}, "mean_basin_volumes_Å3": {"Y": 16.6, "Mg": 7.5, "Ru": 32.4}}, "structure": {"cell": {"a": 4.411, "b": 5.725, "c": 8.354}, "sites": [["Y", "4i", 0, 0, 0.2944], ["Mg", "2b", 0, 0.5, 0.5], ["Ru", "4g", 0, 0.2858, 0]], "relaxed_in": "r²SCAN", "starting_structure": "a calculated one from the Alexandria database"}, "ground_state": {"method": "r²SCAN", "program": "our DFT code", "energy_above_hull_meV_per_atom": 20, "magnetic_order": "antiferromagnetic", "kind_of_order_is_decided_in_this_method": false}, "notes_on_the_results": {"notes": ["The remaining notes are on the crystal's structure and ground state.", "The magnetic order is undecided, since the lowest states are too close to rank with confidence. DFT often gives a metal weak moments that the real one lacks, so this one's may not be real.", "The ground state leaves out spin–orbit coupling, which is strong on Ru, and can change or remove the moments, and with them the order and any gap."]}, "run_times": {"this_property": ["Our DFT code, r²SCAN single point with Bader charges (10 atoms, 504 k-points, spin-polarised): 59 s on 16 vCPUs (AMD EPYC)."]}}